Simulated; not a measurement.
{"formula": "Co8RuS8", "space_group": "Fm-3m", "property": "surface energy and work function", "of": {"face": "(1 1 1)", "termination": "half a plane of Ru, with Co at 0.70 Å beneath it as cut"}, "method": {"name": "r²SCAN on a slab", "program": "dft"}, "notes": ["The cut leaves half of one plane on each side, and a face that ends in a whole plane can have very different values.", "The cut breaks 7.2 Ru–S (2.36 to 2.37 Å) and 4.8 Co–S (2.12 Å) bonds per nm², for the two new faces together.", "The slab is bare and stoichiometric. A learned potential (PET-OMat) chose its cut and starting positions, from which r²SCAN relaxed it.", "The remaining notes are on the crystal's structure and ground state.", "r²SCAN puts the magnetic metals Cr, Fe and Co too low in energy beside many of their compounds, so this crystal's energy above the hull may be too high."], "caution": "Some of these results are doubtful; see the notes after them.", "values": {"surface_energy_J_per_m2": null, "work_function_eV": null}, "structure": {"cell": {"a": 9.826}, "sites": [["Co", "32f", 0.3748, 0.3748, 0.3748], ["Ru", "4a", 0, 0, 0], ["S", "8c", 0.25, 0.25, 0.25], ["S", "24e", 0.2403, 0, 0]], "relaxed_in": "r²SCAN", "starting_structure": "a calculated one from the Materials Project", "slab": {"atoms": 68, "thickness_A": 11.3, "surface_cell": {"a": 6.95, "b": 12.02, "gamma": 90.1}}}, "ground_state": {"method": "r²SCAN", "program": "dft", "energy_above_hull_meV_per_atom": 17, "magnetic_order": "antiferromagnetic"}, "notes_on_the_results": {"notes": ["The slab, or the cell that it's set against, may not have kept the crystal's state of spins and orbitals. So its figures are unreliable, and none is given as a value.", "The remaining notes are on the crystal's structure and ground state.", "DFT often gives a metal weak moments that the real one lacks, so this one's may not be real.", "In its magnetic order, a distortion strains the crystal by up to 0.3%, which is averaged out in the structure that is given."], "on_the_method": {"known_error": "None applies, since it gives no value."}}, "run_times": {"this_property": ["The learned potential PET-OMat, first guess at the structure, which DFT may not use (34 atoms): 14 s on 4 vCPUs (AMD EPYC).", "The learned potential PET-OMat, screening and relaxations of candidate slabs, 4 runs: from 2.3 min (at most 96 atoms, 1 face) to 2.6 min (at most 96 atoms, 3 faces) on 16 vCPUs (AMD EPYC), summing to 9.7 min.", "r²SCAN relaxation in a fixed cell, 4 runs (68 atoms, spin-polarised, cell with vacuum): from 5.8 min (24 k-points, 9 steps) to 21 min (18 k-points, 10 steps) on 16 vCPUs (AMD EPYC), summing to 44 min.", "r²SCAN single point, 7 runs (spin-polarised): from 67 s (34 atoms, 448 k-points) to 12 min (68 atoms, 64 k-points, cell with vacuum) on 16 vCPUs, summing to 40 min.", "Together these used 25 vCPU-hours.", "These runs were for 4 cuts of its faces together."]}}